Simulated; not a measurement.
{"material": "AlN with Be on 4.17% of the cation sites and Ti on 4.17% of the cation sites, stress-free", "series": ["AlN with 2 X on cation sites and 2 Ti on cation sites, in a cell of 48 formula units, stress-free: the element X changes", "AlN with 2 Be on cation sites and 2 X on cation sites, in a cell of 48 formula units, stress-free: the element X changes", "AlN with n Be on cation sites and n Ti on cation sites, in a cell of 48 formula units, stress-free: the number n changes"], "method": "Plane-wave PAW DFT in our DFT code, with static nuclei, in a neutral periodic cell of 48 formula units, Al44Be2Ti2N48. Structures were searched with the learned potential PET-MAD, which also proposed the steps, and relaxed on r²SCAN+rVV10's forces at the k-point (¼, ¼, ¼). Values in r²SCAN, PBEsol and LDA are each relaxed again in that functional, on its own lattice, and HSE06's are single points on the r²SCAN+rVV10 structures. Energies, gaps and charges are taken on four k-points that include Γ, after a search for lower electronic states, which also tries spin in the main method, and in the others if the gap is narrow. A gap is between the last filled and the first empty level there, a defect's included. The smooth cutoff is centred at 570 eV, or 510 eV in HSE06. The cell's size and c/a are free, and it keeps its hexagonal or cubic shape. The cations are in one fixed quasi-random arrangement. Coordinations are Hoppe's effective ones, with their weighted bond lengths. The layered structure is the wurtzite's own cell, relaxed with each column's mean buckling held at zero, so it needn't be a minimum. Rock salt and zinc blende have a quasi-random arrangement of their own. Two cells' levels are lined up by the mean electrostatic potential at their N atoms. There is no vibrational, surface or interface energy.", "known_errors": ["The checks against measurements give mean differences, for r²SCAN+rVV10 unless another method is named. Our marks were set beforehand. A value's is in brackets, and changes between compositions or stresses have to be within 50% of their size, with 80% going the right way.", "The lattice constant a, against AlScN and GaScN films: 0.8% off on 13 values (mark 1%); the changes are 31% off; 9 of 9 go the right way. This met our marks.", "The ratio c/a, against AlScN, AlBN, GaScN and ZnMgO films: 0.9% off on 20 values (mark 1.5%); the changes are 33% off; 12 of 12 go the right way. This met our marks.", "The HSE06 gap, against AlScN, AlBN, AlYN and ZnMgO films: 12% off on 13 values (mark 10%); the changes are 39% off; 7 of 8 go the right way. This missed our marks.", "The dopant's share past which rock salt is lower than wurtzite, against where it first appears in films: 33% off on 4 values (mark 25%). This missed our marks. It's 49% against 35 to 40% in AlScN, 37% against 58% in ZnMgO, and 19% against 30% in AlCrN.", "Other dopants weren't checked, nor the effects of vacancies or strain.", "VASP's r²SCAN+rVV10 differs by 1% on 7 energies (of 339 meV per formula unit on average).", "In undoped crystals, on 33 energies (of 350 meV per formula unit on average), the differences from the RPA are 3% for r²SCAN+rVV10, 5% for r²SCAN, 9% for PBEsol, 6% for LDA and 4% for HSE06.", "A doped cell's stress-free phases are searched twice, the second time harder. So a lower form may remain.", "Another quasi-random arrangement of the dopants changed 36 energies between phases by 5% on average, and 27 meV per formula unit at most."], "energy_over_the_wurtzite_phase_meV_per_formula_unit": {"layered hexagonal (held flat)": {"r²SCAN+rVV10": 193.0, "r²SCAN": 202.8, "PBEsol": 160.1, "LDA": 155.8, "HSE06": 191.8, "methods_agree_on_the_sign": "yes"}, "rock salt": {"r²SCAN+rVV10": 287.9, "r²SCAN": 328.5, "PBEsol": 197.8, "LDA": 182.3, "HSE06": 279.7, "methods_agree_on_the_sign": "yes"}, "zinc blende": {"r²SCAN+rVV10": 57.6, "r²SCAN": 57.9, "PBEsol": 53.5, "LDA": 54.4, "HSE06": 61.9, "methods_agree_on_the_sign": "yes"}}, "lowest_of_these": {"r²SCAN+rVV10": "wurtzite", "r²SCAN": "wurtzite", "PBEsol": "wurtzite", "LDA": "wurtzite", "HSE06": "wurtzite"}, "changes": {"from": "AlN, stress-free", "the layered hexagonal (held flat) phase's energy over the wurtzite phase's, in meV per formula unit": {"r²SCAN+rVV10": -24.4, "r²SCAN": -24.6, "PBEsol": -24.6, "LDA": -25.4, "HSE06": -24.1, "methods_agree_on_the_sign": "yes"}, "the rock salt phase's energy over the wurtzite phase's, in meV per formula unit": {"r²SCAN+rVV10": -13.0, "r²SCAN": -13.7, "PBEsol": -10.9, "LDA": -11.7, "HSE06": -10.7, "methods_agree_on_the_sign": "yes"}, "the zinc blende phase's energy over the wurtzite phase's, in meV per formula unit": {"r²SCAN+rVV10": 9.7, "r²SCAN": 9.6, "PBEsol": 9.0, "LDA": 9.3, "HSE06": 9.6, "methods_agree_on_the_sign": "yes"}, "the wurtzite phase's gap, in eV": {"r²SCAN+rVV10": -1.55, "r²SCAN": -1.56, "PBEsol": -1.17, "LDA": -1.48, "HSE06": -1.22, "methods_agree_on_the_sign": "yes"}, "the wurtzite phase's last filled and first empty levels, in eV": {"HSE06": [0.19, -1.03]}}, "phases": {"wurtzite": {"search": "PET-MAD relaxed 51 starts, of which 51 kept this phase, and r²SCAN+rVV10 refined 2.", "r²SCAN+rVV10": {"a_A": 3.104, "c_A": 4.955, "c_over_a": 1.596, "mean_u": 0.3822, "least_and_most_buckling_of_a_column_A": [0.55, 0.63], "volume_per_cation_site_A3": 20.68, "by_element": {"Al": {"coordination": 4.0, "bond_A": 1.888, "bader_charge_e": 2.5}, "Be": {"coordination": 3.9, "bond_A": 1.826, "bader_charge_e": 1.73}, "Ti": {"coordination": 4.0, "bond_A": 1.916, "bader_charge_e": 2.05}, "N": {"coordination": 4.0, "bond_A": 1.887, "bader_charge_e": -2.45}}}, "r²SCAN": {"a_A": 3.108, "c_A": 4.962}, "PBEsol": {"a_A": 3.113, "c_A": 4.962}, "LDA": {"a_A": 3.088, "c_A": 4.923}, "gap_eV": {"r²SCAN+rVV10": 3.34, "r²SCAN": 3.34, "PBEsol": 2.94, "LDA": 2.94, "HSE06": 4.41}}, "layered hexagonal (held flat)": {"r²SCAN+rVV10": {"a_A": 3.281, "c_A": 4.155, "c_over_a": 1.266, "mean_u": 0.5, "least_and_most_buckling_of_a_column_A": [0.0, 0.0], "volume_per_cation_site_A3": 19.37, "by_element": {"Al": {"coordination": 4.7, "bond_A": 1.942, "bader_charge_e": 2.53}, "Be": {"coordination": 3.8, "bond_A": 1.861, "bader_charge_e": 1.75}, "Ti": {"coordination": 4.7, "bond_A": 1.965, "bader_charge_e": 2.07}, "N": {"coordination": 4.6, "bond_A": 1.94, "bader_charge_e": -2.48}}}, "r²SCAN": {"a_A": 3.284, "c_A": 4.162}, "PBEsol": {"a_A": 3.292, "c_A": 4.159}, "LDA": {"a_A": 3.268, "c_A": 4.118}, "gap_eV": {"r²SCAN+rVV10": 2.08, "r²SCAN": 2.08, "PBEsol": 1.76, "LDA": 1.75, "HSE06": 3.08}, "last_filled_and_first_empty_levels'_shifts_from_the_wurtzite_phase_eV": {"HSE06": [1.16, -0.17]}}, "rock salt": {"search": "PET-MAD relaxed 67 starts, of which 67 kept this phase, and r²SCAN+rVV10 refined 5.", "r²SCAN+rVV10": {"a_A": 4.042, "volume_per_cation_site_A3": 16.51, "by_element": {"Al": {"coordination": 6.0, "bond_A": 2.017, "bader_charge_e": 2.54}, "Ti": {"coordination": 5.8, "bond_A": 2.033, "bader_charge_e": 2.12}, "Be": {"coordination": 3.3, "bond_A": 1.8, "bader_charge_e": 1.75}, "N": {"coordination": 5.8, "bond_A": 2.011, "bader_charge_e": -2.49}}}, "r²SCAN": {"a_A": 4.047}, "PBEsol": {"a_A": 4.05}, "LDA": {"a_A": 4.016}, "gap_eV": {"r²SCAN+rVV10": 2.08, "r²SCAN": 2.09, "PBEsol": 1.72, "LDA": 1.7, "HSE06": 3.02}, "last_filled_and_first_empty_levels'_shifts_from_the_wurtzite_phase_eV": {"HSE06": [0.81, -0.57]}}, "zinc blende": {"search": "PET-MAD relaxed 51 starts, of which 51 kept this phase, and r²SCAN+rVV10 refined 2.", "r²SCAN+rVV10": {"a_A": 4.362, "volume_per_cation_site_A3": 20.75, "by_element": {"Al": {"coordination": 4.0, "bond_A": 1.889, "bader_charge_e": 2.49}, "Ti": {"coordination": 4.0, "bond_A": 1.911, "bader_charge_e": 2.03}, "Be": {"coordination": 3.8, "bond_A": 1.827, "bader_charge_e": 1.73}, "N": {"coordination": 4.0, "bond_A": 1.888, "bader_charge_e": -2.44}}}, "r²SCAN": {"a_A": 4.367}, "PBEsol": {"a_A": 4.371}, "LDA": {"a_A": 4.337}, "gap_eV": {"r²SCAN+rVV10": 3.05, "r²SCAN": 3.08, "PBEsol": 2.54, "LDA": 2.55, "HSE06": 3.76}, "last_filled_and_first_empty_levels'_shifts_from_the_wurtzite_phase_eV": {"HSE06": [0.15, -0.49]}}}, "r²SCAN+rVV10_structure_of_the_wurtzite_phase": {"cell_A": [[9.313, 0.0, 0.0], [0.0, 10.754, 0.0], [0.0, 0.0, 9.911]], "fractional_positions": {"Al": "0.0011 0.9999 0.9995; 0.1678 0.2488 0.9993; 0.0007 0.1663 0.2501; 0.1664 0.4149 0.2471; 0.0035 0.0000 0.5005; 0.1686 0.2430 0.5011; 0.9999 0.1663 0.7502; 0.1667 0.4146 0.7509; 0.0000 0.4998 0.9995; 0.1665 0.7516 0.9991; 0.0035 0.6664 0.2515; 0.1691 0.9190 0.2547; 0.9980 0.5004 0.5023; 0.1665 0.7561 0.5016; 0.0004 0.6667 0.7501; 0.1698 0.9193 0.7464; 0.3329 0.0009 0.9980; 0.4989 0.2506 0.9952; 0.3336 0.1644 0.2540; 0.4982 0.4123 0.2464; 0.4986 0.2448 0.5050; 0.3357 0.1673 0.7463; 0.3356 0.4984 0.9958; 0.4986 0.7523 0.9956; 0.3302 0.6665 0.2477; 0.4967 0.9223 0.2553; 0.4977 0.7573 0.5022; 0.3340 0.6668 0.7506; 0.4974 0.9202 0.7461; 0.6658 0.0005 0.9994; 0.8333 0.2493 0.9997; 0.6658 0.1668 0.2499; 0.8354 0.4143 0.2508; 0.6635 0.0009 0.5007; 0.8334 0.2489 0.5010; 0.6646 0.1696 0.7499; 0.8305 0.4161 0.7502; 0.6642 0.4972 0.9919; 0.8344 0.7510 0.9963; 0.8340 0.9207 0.2517; 0.6666 0.4964 0.5069; 0.8351 0.7520 0.5020; 0.6644 0.6639 0.7505; 0.8324 0.9180 0.7497", "Be": "0.3330 0.0016 0.5047; 0.5061 0.4113 0.7547", "Ti": "0.3350 0.4981 0.5018; 0.6659 0.6664 0.2462", "N": "0.0010 0.9999 0.1912; 0.1673 0.2493 0.1912; 0.9993 0.1665 0.4407; 0.1641 0.4142 0.4407; 0.9994 0.9999 0.6914; 0.1657 0.2499 0.6911; 0.0001 0.1666 0.9416; 0.1665 0.4166 0.9418; 0.0000 0.5004 0.1918; 0.1666 0.7512 0.1912; 0.0008 0.6672 0.4421; 0.1713 0.9199 0.4438; 0.9996 0.4997 0.6922; 0.1671 0.7497 0.6918; 0.0001 0.6666 0.9416; 0.1667 0.9167 0.9393; 0.3327 0.0003 0.1885; 0.4991 0.2483 0.1888; 0.3342 0.1623 0.4435; 0.5035 0.4136 0.4378; 0.3335 0.0017 0.6863; 0.5007 0.2561 0.6939; 0.3327 0.1665 0.9390; 0.4993 0.4161 0.9361; 0.3336 0.4999 0.1912; 0.4966 0.7527 0.1903; 0.3335 0.6689 0.4403; 0.4959 0.9202 0.4436; 0.3353 0.4987 0.6917; 0.5000 0.7503 0.6919; 0.3330 0.6667 0.9416; 0.4998 0.9174 0.9392; 0.6661 0.9996 0.1913; 0.8336 0.2495 0.1913; 0.6671 0.1672 0.4408; 0.8328 0.4170 0.4416; 0.6668 0.0016 0.6915; 0.8338 0.2501 0.6914; 0.6671 0.1667 0.9414; 0.8340 0.4164 0.9417; 0.6665 0.4966 0.1885; 0.8364 0.7516 0.1907; 0.6654 0.6661 0.4410; 0.8331 0.9170 0.4419; 0.6619 0.4975 0.6951; 0.8319 0.7493 0.6924; 0.6663 0.6670 0.9442; 0.8332 0.9170 0.9415"}}, "run_times": ["one phase's search with PET-MAD, and its r²SCAN+rVV10 relaxations in our DFT code, 6 runs (96 atoms): 60 to 247 s each on 8 vCPUs (AMD EPYC, AMD EPYC 9755).", "one route's r²SCAN+rVV10 relaxations and elastic bands in our DFT code, with starts and steps from PET-MAD (96 atoms): 670 s on 8 vCPUs (AMD EPYC 9755).", "r²SCAN+rVV10 single points in our DFT code, with a search for lower electronic states and Bader charges (96 atoms): 730 s on 8 vCPUs (AMD EPYC 9755).", "the phases, bands and saddle relaxed again in r²SCAN, in our DFT code, with steps from PET-MAD (96 atoms): 315 s on 8 vCPUs (AMD EPYC 9755).", "r²SCAN single points in our DFT code, with a search for lower electronic states (96 atoms): 224 s on 8 vCPUs (AMD EPYC 9755).", "the phases, bands and saddle relaxed again in PBEsol, in our DFT code, with steps from PET-MAD (96 atoms): 286 s on 8 vCPUs (AMD EPYC 9755).", "PBEsol single points in our DFT code, with a search for lower electronic states (96 atoms): 79 s on 8 vCPUs (AMD EPYC 9755).", "the phases, bands and saddle relaxed again in LDA, in our DFT code, with steps from PET-MAD (96 atoms): 329 s on 8 vCPUs (AMD EPYC 9755).", "LDA single points in our DFT code, with a search for lower electronic states (96 atoms): 47 s on 8 vCPUs (AMD EPYC 9755).", "HSE06 single points in our DFT code, with a search for lower electronic states (96 atoms): 33 s on one H100."]}